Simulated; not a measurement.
{"formula": "Sr3LaAl3TaO12", "space_group": "Cmmm", "property": "Bader charges", "method": {"name": "r²SCAN, with Bader's analysis of the density", "program": "our DFT code", "known_error": "In our tests on over 100 crystals, our DFT code's and VASP's mean charges of an element differed by 0.01 e in the median, and by about 0.3 e at most, in perchlorates, where our DFT code's match a calculation with all the electrons."}, "notes": ["Sites are numbered by element in the order of the structure's list, and are given only where an element's atoms differ by 0.05 e or more.", "A Bader charge is not an oxidation state: in a salt it's usually smaller, and in an alloy it also counts how the atoms share the space.", "Our own script averages the atoms' charges, and gives any maximum of the density on a bond between two like atoms of a non-metal or metalloid to those atoms.", "Electrons between the atoms, as in an electride, count as an atom's unless the density has a maximum there.", "The values leave out spin–orbit coupling.", "The remaining notes are on the crystal's structure and ground state.", "Without a U, r²SCAN can turn an insulating oxide or halide with moments into a metal.", "r²SCAN can give a metal moments that are too large, or that the real one lacks, and can choose the wrong order."], "caution": "The crystal's structure or ground state is in some doubt; see the notes after the results.", "structure": {"cell": {"a": 10.851, "b": 10.9, "c": 7.723}, "sites": [["Sr", "4k", 0, 0, 0.2358], ["Sr", "8m", 0.25, 0.25, 0.2366], ["La", "4l", 0, 0.5, 0.2377], ["Al", "4g", 0.2485, 0, 0], ["Al", "4h", 0.2507, 0, 0.5], ["Al", "4i", 0, 0.2477, 0], ["Ta", "4j", 0, 0.2463, 0.5], ["O", "8n", 0, 0.2529, 0.2446], ["O", "8o", 0.2559, 0, 0.2495], ["O", "8p", 0.1209, 0.3781, 0], ["O", "8p", 0.1257, 0.1257, 0], ["O", "8q", 0.1244, 0.3795, 0.5], ["O", "8q", 0.1287, 0.1226, 0.5]], "relaxed_in": "r²SCAN", "starting_structure": "a calculated one from the Materials Project"}, "values": {"mean_charges_e": {"Sr": 1.62, "La": 2.16, "Al": 2.6, "Ta": 2.98, "O": -1.48}, "charges_of_unlike_sites_e": {"O1": -1.45, "O2": -1.5, "O3": -1.51, "O4": -1.54, "O5": -1.44, "O6": -1.44}, "mean_basin_volumes_Å3": {"Sr": 15.1, "La": 16.8, "Al": 3.1, "Ta": 8.5, "O": 12.4}}, "ground_state": {"method": "r²SCAN", "program": "our DFT code", "energy_above_hull_meV_per_atom": 41, "magnetic_order": "ferromagnetic", "kind_of_order_is_decided_in_this_method": false}, "notes_on_the_results": {"notes": ["The remaining notes are on the crystal's structure and ground state.", "Learned potentials relaxed some other structures of this formula and put them higher, and DFT didn't calculate them, so one may still be lower.", "The magnetic order is undecided, since the lowest states are too close to rank with confidence.", "The ground state's Fermi level lies about 0.4 eV below a gap of about 3.8 eV, with 2 holes between them for every 40 atoms. A functional without exact exchange, or a high symmetry, can spread out a carrier that the real crystal traps."]}, "run_times": {"this_property": ["Our DFT code, r²SCAN single point with Bader charges (40 atoms, 200 k-points, spin-polarised): 2.1 min on 16 vCPUs (AMD EPYC)."]}}